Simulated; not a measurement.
{"formula": "CaPdZn", "space_group": "P-62m", "property": "electric field gradients and quadrupole couplings", "method": {"name": "r²SCAN", "program": "our DFT code", "known_error": "In our tests on 74 crystals, 83 quadrupole couplings of various elements lay typically 10% from the measured ones, and within 25% four times in five, though small ones can be far off."}, "notes": ["The gradients are for atoms at rest. Vzz is the tensor's principal value of largest size. A coupling is the size of eQVzz/h, for the isotope's tabulated quadrupole moment Q (Stone, IAEA, INDC(NDS)-0833, 2021). A site's number counts its element's sites in the structure's order."], "caution": "Some of these results are doubtful; see the notes after them.", "structure": {"cell": {"a": 7.084, "c": 4.102}, "sites": [["Ca", "3f", 0.4132, 0, 0], ["Pd", "1a", 0, 0, 0], ["Pd", "2d", "1/3", "2/3", 0.5], ["Zn", "3g", 0.7596, 0, 0.5]], "relaxed_in": "r²SCAN", "starting_structure": "a calculated one from the Open Quantum Materials Database"}, "values": {"sites": {"Ca": {"Vzz_1e21_V_per_m2": -1.08, "asymmetry": 0.26, "isotope": "43Ca", "quadrupole_coupling_size_MHz": 1.07, "highest_NQR_line_MHz": 0.227}, "Pd1": {"Vzz_1e21_V_per_m2": -3.24, "asymmetry": 0.0, "isotope": "105Pd", "quadrupole_coupling_size_MHz": 51.6, "highest_NQR_line_MHz": 15.5}, "Pd2": {"Vzz_1e21_V_per_m2": 9.41, "asymmetry": 0.0, "isotope": "105Pd", "quadrupole_coupling_size_MHz": 150, "highest_NQR_line_MHz": 45.0}, "Zn": {"Vzz_1e21_V_per_m2": -1.85, "asymmetry": 0.9, "Vzz_axis": "at right angles to c", "isotope": "67Zn", "quadrupole_coupling_size_MHz": 5.47, "highest_NQR_line_MHz": 1.47}}}, "ground_state": {"method": "r²SCAN", "program": "our DFT code", "energy_above_hull_meV_per_atom": 36, "magnetic_order": "none"}, "notes_on_the_results": {"notes": ["The gradient at Pd1 and Pd2 is what is left of large parts that cancel. In our repeats of gradients over 0.3 × 10²¹ V/m² that passed our other checks, our DFT code's and VASP's sizes differed by over a quarter at 3 of 36 sites of Pd and 12 of 55 of Pt.", "At Ca, Pd1 and Pd2, a coarser mesh of k-points may change the gradient by up to a quarter, or by 0.04 × 10²¹ V/m² where it is small.", "Where the asymmetry is near 1, Vzz's sign and axis say little.", "The remaining notes are on the crystal's structure and ground state.", "The crystal lies 36 meV per atom above another structure of this formula, one from the Materials Project in space group Pnma."]}, "run_times": {"this_property": ["Our DFT code, r²SCAN single point with electric field gradients (9 atoms, 2,880 k-points): 38 s on 16 vCPUs (Intel Xeon).", "Our DFT code, r²SCAN single point with electric field gradients (9 atoms, 1,296 k-points): 36 s on 4 vCPUs (Intel Xeon).", "Together these used 13 vCPU-minutes."]}}